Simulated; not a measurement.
{"formula": "InVO4", "space_group": "Cmcm", "property": "surface energy and band edges", "of": {"face": "(0 1 1)", "termination": "2 O, with 2 O at 0.11 Å and V at 0.60 Å beneath it as cut"}, "method": {"name": "r²SCAN on a slab, with HSE06 for the band edges that are marked so", "program": "dft", "known_error": "In our tests on ten faces, ionisation energies were on average 0.4 eV off in HSE06 and 0.8 in r²SCAN, and up to 1.1 and 1.7 too low (MgO), and seven faces' affinities 0.3 and 0.4 eV off on average, and up to 0.9 and 1.2; the surface energy is untested."}, "notes": ["The band edges are the crystal's own, and leave out the face's states in the gap.", "The cut breaks 9.7 In–O (2.14 to 2.18 Å) bonds per nm², for the two new faces together.", "The slab is bare and stoichiometric. A learned potential (PET-OMat) chose its cut and starting positions, from which r²SCAN relaxed it, with its middle held. A reconstruction may have been missed.", "The remaining notes are on the crystal's structure and ground state.", "In our tests on thirteen oxides of pentavalent V, the gap in r²SCAN was from 13% narrower than the measured one to 30% wider, and more often wider."], "values": {"surface_energy_J_per_m2": 0.76, "ionisation_energy_eV": 8.38, "electron_affinity_eV": 4.78, "ionisation_energy_hse06_eV": 9.11, "electron_affinity_hse06_eV": 4.4, "gap_at_face_eV": 2.93, "filled_surface_states_above_valence_top_eV": 0.67, "tensile_surface_stress_averaged_over_directions_N_per_m": 0.4, "outer_atoms_move_out_from_slab_middle_A": {"O": -0.08}}, "structure": {"cell": {"a": 5.745, "b": 8.523, "c": 6.645}, "sites": [["In", "4a", 0, 0, 0], ["V", "4c", 0, 0.3599, 0.25], ["O", "8f", 0, 0.248, 0.0458], ["O", "8g", 0.2431, 0.9752, 0.25]], "relaxed_in": "r²SCAN", "starting_structure": "a measured one from the Crystallography Open Database", "slab": {"atoms": 72, "thickness_A": 15.7, "surface_cell": {"a": 5.75, "b": 10.81, "gamma": 90.0}}}, "ground_state": {"method": "r²SCAN", "program": "dft", "energy_above_hull_meV_per_atom": 0, "magnetic_order": "none"}, "run_times": {"this_property": ["The learned potential PET-OMat, screening and relaxations of candidate slabs, 3 runs (at most 128 atoms): from 2.1 min (1 face) to 8.7 min (13 faces) on 16 vCPUs (AMD EPYC), summing to 14 min.", "r²SCAN relaxation in a fixed cell, 8 runs (cell with vacuum): from 35 s (36 atoms, 12 k-points, 5 steps) to 5.4 min (60 atoms, 9 k-points, 9 steps) on 16 vCPUs, summing to 18 min.", "r²SCAN single point, 8 runs (cell with vacuum): from 16 s (48 atoms, 6 k-points) to 2.4 min (60 atoms, 16 k-points) on 16 vCPUs, summing to 7.9 min.", "r²SCAN single point, 7 runs: from 6 s (12 atoms, 96 k-points) to 57 s (36 atoms, 16 k-points, cell with vacuum) on 4 vCPUs (AMD EPYC), summing to 2.5 min.", "r²SCAN single point with band energies, 4 runs (cell with vacuum): from 64 s to 5.4 min (both of those: 60 atoms, 16 k-points, bands at 22 k-points) on 16 vCPUs, summing to 16 min.", "r²SCAN single point with band energies, 2 runs (12 atoms, bands at 1 k-point): 4 s (45 k-points) and 4 s (48 k-points) on 4 vCPUs (AMD EPYC).", "HSE06 single point with band energies (12 atoms, 45 k-points, bands at 1 k-point): 24 s on 16 vCPUs (Intel Xeon).", "HSE06 single point, 4 runs (6 k-points, cell with vacuum): from 4.8 min (36 atoms) to 18 min (48 atoms) on 16 vCPUs, summing to 38 min.", "Together these used 25 vCPU-hours.", "These runs were for 4 cuts of its faces together."]}}